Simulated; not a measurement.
{"formula": "Cs3Ce2AgSe6", "space_group": "C2/m", "property": "effective masses", "method": {"name": "r²SCAN+rVV10 without spin–orbit coupling or phonons, as the bare bands' conductivity masses, averaged over each edge's carriers at 300 K", "program": "The DFT code and BoltzTraP2 26.3.1"}, "notes": ["A carrier's mass is the harmonic mean over directions.", "The distance to the next band is the least at one k-point, among the states within 0.1 eV of the edge.", "A density-of-states mass gives the effective density of states at 300 K, and can lie under the conductivity mass where a band isn't parabolic.", "Values are capped at 50 mₑ. A heavier mass is only rough, and the interpolation's noise can make it far too light.", "Coordinates of k are in the reciprocal axes of the conventional cell.", "The remaining notes are on the crystal's structure and ground state.", "r²SCAN leaves the 4f electron of trivalent Ce at the Fermi level, which can make an insulator a metal. A partly filled 4f shell has several states in r²SCAN, and a calculation can end in one that is up to 0.1 eV per atom above the lowest.", "r²SCAN+rVV10 puts Cu's and Ag's filled d levels too high, so such a compound's gap is typically 0.6 to 1.1 eV too narrow, and can close."], "caution": "Some of these results are doubtful; see the notes after them.", "structure": {"cell": {"a": 7.346, "b": 12.81, "c": 8.616, "beta": 106.19}, "sites": [["Cs", "2a", 0, 0, 0], ["Cs", "4g", 0, 0.3431, 0], ["Ag", "2d", 0, 0.5, 0.5], ["Ce", "4h", 0, 0.1672, 0.5], ["Se", "4i", 0.2183, 0, 0.6819], ["Se", "8j", 0.2373, 0.3251, 0.6906]], "relaxed_in": "r²SCAN+rVV10", "starting_structure": "a calculated one from the Alexandria database"}, "values": {"electron_mass_mₑ": "over 50", "electron_masses_by_direction_mₑ": {"along a": "over 50", "along b": "over 50", "normal to the ab plane": "over 50"}, "electron_density_of_states_mass_mₑ": 25, "effective_density_of_conduction_states_at_300_K_per_cm3": 3.2e+21, "conduction_bottom_at": "zone-boundary point k = (0, 0, 0.5)", "distance_to_the_next_conduction_band_eV": 0.0, "hole_mass_mₑ": 2.4, "hole_masses_by_direction_mₑ": {"along [10−1]": 0.92, "along b": 9.1, "at 9° from [101]": 15}, "hole_density_of_states_mass_mₑ": 6.8, "effective_density_of_valence_states_at_300_K_per_cm3": 4.4e+20, "valence_top_at": "near k = (0.16, 0, −0.34)", "distance_to_the_next_valence_band_eV": 0.06}, "ground_state": {"method": "r²SCAN+rVV10", "program": "dft", "energy_above_hull_meV_per_atom": 77, "magnetic_order": "none"}, "notes_on_the_results": {"notes": ["The conduction band comes within 0.02 eV of its bottom at a point near k = (0.16, 0, −0.34) too.", "Electrons, whose edge lies at the zone-boundary point k = (0, 0, 0.5): 82 mₑ along a, 89 along b and 2100 normal to the ab plane, with a harmonic mean of 130. Their band comes within 0.02 eV of that edge at a point near k = (0.16, 0, −0.34), where the gap counts as direct. Their density-of-states mass, with all bands and valleys, is 25.2 mₑ. At the edge's own wavevector, the next band lies 0.05 eV higher. Among the states within 0.1 eV of the edge, that vertical distance falls to zero.", "The gap of these bands, 0.79 eV, is well under HSE06's with spin–orbit coupling, 1.45, so their edges may be other states than the real ones, or have other shapes.", "The conduction band may be cerium's 4f, which r²SCAN misplaces.", "The remaining notes are on the crystal's structure and ground state.", "Its Ce comes out tetravalent, with no moment, which is doubtful in a compound without N, O, F or Cl: in our tests Ce was trivalent in all 30 such compounds that had a gap and a measured structure, though most of their formulas ask for that. So the real crystal, if it exists, may have moments on Ce, and then a narrower gap or none, whatever the method's usual error."], "on_the_method": {"known_error": "We have no test on bands as narrow as its electrons', whose masses depend strongly on the functional, and whose real carriers often hop as small polarons."}}, "run_times": {"this_property": ["r²SCAN+rVV10 single point with band energies, 6 runs (12 atoms, 80 k-points): from 6 s (bands at 1 k-point) to 51 s (bands at 292 k-points) on 16 vCPUs (Intel Xeon), summing to 3.0 min.", "BoltzTraP2, band interpolation and Boltzmann transport (12 atoms, 16 bands, 569 irreducible k-points): 7 s on 4 vCPUs (AMD EPYC).", "Together these used 49 vCPU-minutes."]}}